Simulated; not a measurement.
{"formula": "Zr9Mo4B", "space_group": "P6_3/mmc", "property": "surface energy and work function", "of": {"face": "(1 0 -1 1)", "termination": "half a plane of Mo, with Zr at 0.21 Å beneath it as cut"}, "method": {"name": "r²SCAN on a slab", "program": "dft", "known_error": "In our r²SCAN tests, work functions were 0.2 eV too low on average and up to 0.7 (37 faces of 16 crystals), and five elements' mean surface energies within 21% of measurement; compounds' are untested."}, "notes": ["The surface stress is rough: in our test on one face of a metal, it went from 0.8 to 1.9 N/m with the mesh and the thickness.", "The cut leaves half of one plane on each side, and a face that ends in a whole plane can have very different values.", "The cut breaks 24.4 Zr–Zr (3.18 to 3.37 Å), 15.3 Zr–Mo (2.91 to 3.12 Å), 3.1 Mo–Mo (2.70 Å) and 2.0 Zr–B (2.56 Å) bonds per nm², for the two new faces together.", "The slab is bare and stoichiometric. A learned potential (PET-OMat) chose its cut and starting positions, from which r²SCAN relaxed it. A reconstruction may have been missed, and no other thickness was tried."], "values": {"surface_energy_J_per_m2": 2.15, "work_function_eV": 3.76, "tensile_surface_stress_averaged_over_directions_N_per_m": 1.9, "outer_atoms_move_out_from_slab_middle_A": {"Mo": -0.21}}, "structure": {"cell": {"a": 8.635, "c": 8.569}, "sites": [["Zr", "6h", 0.5399, 0.0798, 0.25], ["Zr", "12k", 0.2032, 0.4064, 0.0558], ["Mo", "2a", 0, 0, 0], ["Mo", "6h", 0.8907, 0.7814, 0.25], ["B", "2c", "1/3", "2/3", 0.25]], "relaxed_in": "r²SCAN", "starting_structure": "a calculated one from the Materials Project", "slab": {"atoms": 112, "thickness_A": 11.3, "surface_cell": {"a": 12.16, "b": 17.24, "gamma": 69.5}}}, "ground_state": {"method": "r²SCAN", "program": "dft", "energy_above_hull_meV_per_atom": 35, "magnetic_order": "none"}, "notes_on_the_results": {"notes": ["Another cut of this face gives 2.16 J/m², as the mean of its two sides."]}, "run_times": {"this_property": ["The learned potential PET-OMat, first guess at the structure, which DFT may not use (28 atoms): 11 s on 4 vCPUs (Intel Xeon).", "The learned potential PET-OMat, screening and relaxations of candidate slabs, 4 runs: from 90 s (at most 167 atoms, 2 faces) to 5.7 min (at most 112 atoms, 11 faces) on 16 vCPUs (AMD EPYC), summing to 11 min.", "r²SCAN relaxation in a fixed cell, 3 runs (cell with vacuum): from 1.7 min (56 atoms, 25 k-points, 6 steps) to 5.3 min (112 atoms, 15 k-points, 10 steps) on 16 vCPUs, summing to 10 min.", "r²SCAN relaxation in a fixed cell, 4 runs (cell with vacuum): from 6 s (56 atoms, 25 k-points, 6 steps) to 13 s (112 atoms, 9 k-points, 8 steps) on one H100 GPU, summing to 42 s.", "r²SCAN single point, 3 runs: from 6.1 min (28 atoms, 441 k-points) to 12 min (28 atoms, 420 k-points) on 4 vCPUs (Intel Xeon), summing to 28 min.", "r²SCAN single point, 2 runs: 10 s (112 atoms, 28 k-points, cell with vacuum) and 10 s (56 atoms, 240 k-points) on one H100 GPU.", "r²SCAN single point, 8 runs: from 19 s (28 atoms, 392 k-points) to 6.0 min (112 atoms, 20 k-points, cell with vacuum) on 16 vCPUs, summing to 20 min.", "Together these used 13 vCPU-hours and 62 s of an H100.", "These runs were for 7 cuts of its faces together."]}}